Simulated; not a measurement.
{"formula": "CrZrS2Br2", "space_group": "Pmm2", "property": "relaxed structure and formation energy", "method": {"name": "r²SCAN+rVV10", "program": "dft", "known_error": "On layered crystals in our tests, it missed measured formation enthalpies by 0.08 eV per atom and volumes by 1.9% on average. Its competing phases and elements may have used any of our builds. Put on one zero, their energies agreed within 0.13 meV per atom in nine of ten, but about one magnetic run in fifty ended in another state."}, "notes": ["A learned potential took the relaxation's first steps, and DFT finished it. No distortion of lower symmetry was looked for, except any that an order of spins or orbitals brings, so the crystal may be unstable against one.", "The hull is built from a list of measured and predicted phases of these elements, in the same method. Most of those were relaxed by a learned potential and then loosely by DFT, which in a few left the potential's cell as it was.", "In our tests the cohesive energies of 22 transition metals missed by 0.4 eV per atom on average, and a compound carries its elements' errors in proportion.", "The states at the Fermi level are averaged over about 0.1 eV.", "A label such as S1 counts that element's sites, in the structure's order.", "Our list of phases has no other structure of this formula, so none was compared.", "Without a U, r²SCAN+rVV10 can turn an insulating oxide or halide with moments into a metal.", "r²SCAN+rVV10 can give a metal moments that are too large, or that the real one lacks, and can choose the wrong order."], "caution": "Some of these results are doubtful; see the notes after them.", "structure": {"cell": {"a": 3.623, "b": 5.112, "c": 7.566}, "sites": [["Cr", "1a", 0, 0, 0], ["Zr", "1d", 0.5, 0.5, 0.2193], ["S", "1b", 0, 0.5, 0.9893], ["S", "1c", 0.5, 0, 0.2198], ["Br", "1b", 0, 0.5, 0.4851], ["Br", "1c", 0.5, 0, 0.7664]], "relaxed_in": "r²SCAN+rVV10", "before_relaxation": {"source": "a calculated one from the Open Quantum Materials Database", "space_group": "Pmm2", "cell": {"a": 3.636, "b": 5.11, "c": 8.178}, "sites": [["Cr", "1a", 0, 0, 0], ["Zr", "1d", 0.5, 0.5, 0.1921], ["S", "1b", 0, 0.5, 0.9796], ["S", "1c", 0.5, 0, 0.199], ["Br", "1b", 0, 0.5, 0.4431], ["Br", "1c", 0.5, 0, 0.7819]]}}, "values": {"formation_energy_eV_per_atom": -1.386, "energy_above_hull_meV_per_atom": 45, "cohesive_energy_eV_per_atom": 4.53, "band_gap_eV": 0.0, "states_at_fermi_level_per_eV_per_atom": 0.3, "unenhanced_sommerfeld_coefficient_mJ_per_K2_per_mol_of_atoms": 0.71, "density_g_per_cm3": 4.35, "volume_Å3_per_atom": 23.35, "magnetic_order": "ferromagnetic", "kind_of_order_is_decided_in_this_method": false, "net_moment_μB_per_formula_unit": 3.01, "dimensions_of_bonding": 2, "is_polar": true, "nearest_neighbours_Å": {"Cr–S": 2.46, "Zr–S": 2.51, "Cr–Br": 2.53, "Zr–Br": 2.71}, "neighbours": {"Cr": "4 S (2 at 2.46 and 2 at 2.56 Å) and 2 Br at 2.53 Å [CrS₄Br₂ octahedron, angles 87 to 95°]", "Zr": "4 S (2 at 2.51 and 2 at 2.56 Å) and 2 Br at 2.71 Å [ZrS₄Br₂ octahedron, angles 84 to 92°]", "S1": "2 Zr at 2.51 Å and 2 Cr at 2.56 Å", "S2": "2 Cr at 2.46 Å and 2 Zr at 2.56 Å", "Br1": "2 Zr at 2.71 Å (84° apart)", "Br2": "2 Cr at 2.53 Å (91° apart)"}, "shortest_distances_of_other_pairs_Å": {"Cr–Zr": 3.55, "Cr–Cr": 3.62, "Zr–Zr": 3.62}, "lowest_mixture_of_other_formulas": [{"formula": "ZrBr4", "space_group": "P2/c", "share_of_atoms": 0.417, "formation_energy_eV_per_atom": -1.582, "structure_is_by_analogy": true}, {"formula": "Cr5S6", "space_group": "P-31c", "share_of_atoms": 0.229, "formation_energy_eV_per_atom": -0.989, "structure_is_from": "the Materials Project"}, {"formula": "Zr2S3", "space_group": "C2/m", "share_of_atoms": 0.208, "formation_energy_eV_per_atom": -1.889, "structure_is_by_analogy": true}, {"formula": "Cr3S4", "space_group": "C2/m", "share_of_atoms": 0.146, "formation_energy_eV_per_atom": -1.035, "structure_is_from": "the Materials Project"}], "energy_above_that_mixture_meV_per_atom": 45}, "notes_on_the_results": {"notes": ["Through its 4 S and 2 Br, Cr shares edges with 2 Cr and 4 Zr, and corners with 2 Cr (Cr–S–Cr 176°). Through its 4 S and 2 Br, Zr shares edges with 4 Cr and 2 Zr, and corners with 2 Zr (Zr–S–Zr 180°).", "The strongest bonds, judged by their lengths, form layers, and the shortest contact between those is Br–Br at 3.79 Å.", "The formation energy is relative to antiferromagnetic bcc Cr, ω-Zr (lower in r²SCAN+rVV10 than its usual form), orthorhombic S₈ and solid Br₂.", "The magnetic order is undecided, since the lowest states are too close to rank with confidence."]}, "run_times": {"relaxation_and_ground_state": ["The learned potential PET-OMat, first guess at the structure, which DFT may not use (6 atoms): 8 s on 4 vCPUs (AMD EPYC).", "r²SCAN+rVV10 single point, 9 runs (6 atoms, spin-polarised): from 14 s (60 k-points) to 34 s (420 k-points, light settings) on 4 vCPUs (Intel Xeon), summing to 3.6 min.", "r²SCAN+rVV10 single point, 14 runs (spin-polarised, light settings): from 11 s (12 atoms, 160 k-points) to 80 s (24 atoms, 80 k-points) on 16 vCPUs (Intel Xeon), summing to 7.5 min.", "r²SCAN+rVV10 relaxation, 5 runs (spin-polarised): from 17 s (6 atoms, 280 k-points, 6 steps) to 50 s (6 atoms, 672 k-points, 5 steps) on 16 vCPUs (Intel Xeon), summing to 2.7 min.", "r²SCAN+rVV10 single point with band energies (6 atoms, 672 k-points, bands at 275 k-points, spin-polarised): 33 s on 16 vCPUs (Intel Xeon).", "Together these used 3.1 vCPU-hours."]}}